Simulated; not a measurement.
{"formula": "LaAgTeS", "space_group": "R-3m", "property": "surface energy and band edges", "of": {"face": "(1 0 -1 7)", "termination": "Ag, with La at 0.17 Å beneath it as cut"}, "method": {"name": "r²SCAN+rVV10 on a slab, with HSE06 for the band edges that are marked so", "program": "dft", "known_error": "In our tests on ten faces, ionisation energies were on average 0.4 eV off in HSE06 and 0.8 in r²SCAN, and up to 1.1 and 1.7 too low (MgO), and seven faces' affinities 0.3 and 0.4 eV off on average, and up to 0.9 and 1.2; the surface energy is untested."}, "notes": ["The band edges are the crystal's own, and leave out the face's states in the gap.", "The cut breaks 5.7 La–S (2.82 to 2.91 Å), 2.8 Ag–Te (2.89 Å) and 2.8 La–Te (3.40 Å) bonds per nm², besides 1.4 Ag–Ag (3.27 Å) contacts, for the two new faces together.", "The slab is bare and stoichiometric. A learned potential (PET-OMat) chose its cut and starting positions, from which r²SCAN+rVV10 relaxed it, with its middle held. A reconstruction may have been missed.", "The remaining notes are on the crystal's structure and ground state.", "r²SCAN+rVV10 puts Cu's and Ag's filled d levels too high, so such a compound's gap is typically 0.6 to 1.1 eV too narrow, and can close.", "With spin–orbit coupling a gap in r²SCAN+rVV10 is usually too narrow, so it needn't be nearer the real one than the gap without."], "caution": "Some of these results are doubtful; see the notes after them.", "values": {"surface_energy_J_per_m2": 0.58, "ionisation_energy_eV": 4.71, "electron_affinity_eV": 2.81, "ionisation_energy_hse06_eV": 4.93, "electron_affinity_hse06_eV": 2.51, "gap_at_face_eV": 1.79, "empty_surface_states_below_conduction_bottom_eV": 0.11, "tensile_surface_stress_averaged_over_directions_N_per_m": 0.5, "outer_atoms_move_out_from_slab_middle_A": {"Ag": -1.21}}, "structure": {"cell": {"a": 4.676, "c": 35.118}, "sites": [["Ag", "6c", 0, 0, 0.1928], ["La", "6c", 0, 0, 0.3861], ["Te", "6c", 0, 0, 0.1115], ["S", "6c", 0, 0, 0.3034]], "relaxed_in": "r²SCAN+rVV10", "starting_structure": "a calculated one from the Alexandria database", "slab": {"atoms": 48, "thickness_A": 18.9, "surface_cell": {"a": 4.68, "b": 15.22, "gamma": 98.8}}}, "ground_state": {"method": "r²SCAN+rVV10", "program": "dft", "energy_above_hull_meV_per_atom": 14, "magnetic_order": "none"}, "notes_on_the_results": {"notes": ["Relaxing moves Ag atoms by up to 1.3 Å, so the values are of a face that has rearranged, and may no longer end as it was cut.", "The values leave out spin–orbit coupling, which takes the crystal's gap from 1.91 to 1.71 eV, and can move both band edges.", "Another cut of this face gives 0.5 J/m²."]}, "run_times": {"this_property": ["The learned potential PET-OMat, first guess at the structure, which DFT may not use (8 atoms): 12 s on 4 vCPUs (AMD EPYC).", "The learned potential PET-OMat, screening and relaxations of candidate slabs, 3 runs (at most 128 atoms): from 54 s (1 face) to 2.9 min (13 faces) on 16 vCPUs (AMD EPYC), summing to 4.7 min.", "r²SCAN+rVV10 relaxation in a fixed cell (8 atoms, 16 k-points, cell with vacuum, 5 steps): 38 s on 4 vCPUs (Intel Xeon).", "r²SCAN+rVV10 relaxation in a fixed cell, 7 runs (cell with vacuum): from 13 s (16 atoms, 16 k-points, 5 steps) to 93 s (48 atoms, 8 k-points, 8 steps) on 16 vCPUs (AMD EPYC), summing to 6.3 min.", "r²SCAN+rVV10 single point, 9 runs: from 4 s (8 atoms, 9 k-points, cell with vacuum) to 44 s (8 atoms, 80 k-points) on 4 vCPUs, summing to 2.8 min.", "r²SCAN+rVV10 single point, 6 runs (10 k-points, cell with vacuum): from 15 s (24 atoms) to 41 s (48 atoms) on 16 vCPUs (AMD EPYC), summing to 2.7 min.", "r²SCAN+rVV10 single point with band energies, 4 runs (cell with vacuum): from 10 s (16 atoms, 25 k-points, bands at 12 k-points) to 99 s (48 atoms, 10 k-points, bands at 18 k-points) on 16 vCPUs (AMD EPYC), summing to 4.2 min.", "r²SCAN+rVV10 single point with band energies (8 atoms, 49 k-points, bands at 1 k-point): 18 s on 4 vCPUs (Intel Xeon).", "HSE06 single point with band energies (8 atoms, 49 k-points, bands at 2 k-points): 24 s on 16 vCPUs (AMD EPYC).", "HSE06 single point, 4 runs (cell with vacuum): from 13 s (8 atoms, 9 k-points) to 58 s (32 atoms, 3 k-points) on 16 vCPUs (AMD EPYC), summing to 2.7 min.", "Together these used 5.9 vCPU-hours.", "These runs were for 4 cuts of its faces together."]}}